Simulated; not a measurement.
{"formula": "EuHg3", "space_group": "P6_3/mmc", "property": "magnetic ground state among collinear orders", "method": {"name": "r²SCAN", "program": "dft", "known_error": "On compounds whose moments are Eu's in our tests, it told rightly whether a magnet has a net moment or is an antiferromagnet in 40 of 65, gave a net moment to 25 of the 51 antiferromagnets, and gave moments to all 6 that have no magnetic order. Its competing phases and elements may have used one too. Put on one zero, their energies agreed within 0.13 meV per atom in nine of ten, but about one magnetic run in fifty ended in another state."}, "notes": ["The moments are spins alone, and a site's is that within a sphere whose radius is about 0.4 of its atom's shortest bond.", "The values with spin–orbit coupling rest on a further run, with no atom moved and the spins started along c. All the others leave it out.", "r²SCAN puts Eu's filled 4f levels too high, which narrows the gap of a compound of divalent Eu or closes it, and its volume can be 5% too small.", "r²SCAN can choose the wrong magnetic order in a metal."], "caution": "Some of these results are doubtful; see the notes after them.", "structure": {"cell": {"a": 6.841, "c": 5.122}, "sites": [["Eu", "2c", "1/3", "2/3", 0.25], ["Hg", "6h", 0.8407, 0.6814, 0.25]], "relaxed_in": "r²SCAN", "starting_structure": "a calculated one from the Materials Project"}, "values": {"magnetic_order": "antiferromagnetic", "kind_of_order_is_decided_in_this_method": true, "net_moment_μB_per_formula_unit": 0.0, "site_moments_μB": {"Eu": [6.89, -6.89]}, "with_spin_orbit": {"sizes_of_spin_moments_μB": {"Eu": 6.84}}, "without_it_on_the_same_k_points": {"sizes_of_spin_moments_μB": {"Eu": 6.89}}, "list_of_orders": [{"order": "the ground state's order (spins opposed in all of the Eu–Eu pairs at 4.71 Å and none at 6.84 Å)", "energy_meV_per_magnetic_atom": -1.7}, {"order": "parallel spins", "energy_meV_per_magnetic_atom": 0}, {"order": "spins opposed in half of the Eu–Eu pairs at 4.71 Å and none at 6.84 Å", "energy_meV_per_magnetic_atom": 4.7}, {"order": "spins opposed in 2/3 of the Eu–Eu pairs at 4.71 Å and 2/3 at 6.84 Å", "energy_meV_per_magnetic_atom": 13.2}]}, "ground_state": {"method": "r²SCAN", "program": "dft", "energy_above_hull_meV_per_atom": 0}, "notes_on_the_results": {"notes": ["By their coarse meshes of k-points, the list's energies can be several meV off.", "Spins are opposed in all of the Eu–Eu pairs at 4.71 Å and in none at 5.12 Å. The spins form alternating (001) layers, 2.6 Å apart.", "This is the lowest state found from six collinear starts. The list's distances and energies, per Eu, are from rougher runs with fewer k-points, on the structure relaxed from parallel spins. With the full k-points, and relaxed only where that promised a gain, this state lies 10.8 meV per Eu below parallel spins. Relaxing this order promised next to no gain, so its structure is the one to which the parallel start relaxed. The list leaves out further states, from +13.6 up."]}}